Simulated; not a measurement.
{"formula": "ZrCu5", "space_group": "F-43m", "property": "orbital make-up of the electronic states", "method": {"name": "r²SCAN, with Löwdin's projections of the states", "program": "our DFT code", "known_error": "In our tests on 61 crystals, our DFT code and VASP agreed within 0.05 eV on a centre and 1 point on a share nine times in ten, but another choice of orbitals often changes a share by 10 to 60% of itself, and typically moves a centre by 0.1 eV, or by 0.3 for an early metal's d and 0.7 for a metal's p."}, "notes": ["Our DFT code projects the states on free atoms' orbitals, made orthogonal by Löwdin's method, and our own script averages over energy, so counts and shares are approximate.", "A shell's centre is the mean energy of the middle 80% of its filled states, over all its element's atoms, and its marks are the means around their 10% and 90% points. Its count includes its share of the bonds, so a formally empty shell has one too.", "Energies are from the Fermi level, and states are counted down to −12 eV, or −17 for Zr 4d. A shell may have gaps between its marks, so its centre is a mean and needn't be a level. Weight in a distant band can pull a mark far out, and the centre too.", "Densities of states are of both spins, and are converged to about 5%, except beside narrow peaks and in dips. Those at the Fermi level are averaged over about 0.1 eV, so beside a steep edge they take in its tail."], "caution": "Some of these results are doubtful; see the notes after them.", "structure": {"cell": {"a": 6.824}, "sites": [["Zr", "4a", 0, 0, 0], ["Cu", "4c", 0.25, 0.25, 0.25], ["Cu", "16e", 0.6241, 0.6241, 0.6241]], "relaxed_in": "r²SCAN", "starting_structure": "a calculated one from the Materials Project"}, "values": {"filled_shells": {"Zr 4d": {"electrons_per_atom": 3.3, "centre_eV": -2.78, "lower_mark_eV": -5.5, "upper_mark_eV": -0.4}, "Cu 3d": {"electrons_per_atom": 9.7, "centre_eV": -3.31, "lower_mark_eV": -4.7, "upper_mark_eV": -2.2}}, "states_at_the_fermi_level_per_eV_per_atom": 0.63, "mean_states_per_eV_per_atom_in_ranges_from_the_fermi_level": {"−1.5 to 0 eV": 0.41, "−0.3 to 0 eV": 0.5, "0 to 0.3 eV": 0.5, "0 to 1.5 eV": 0.49}, "shares_at_the_fermi_level_percent": {"Zr 4d": 31, "Cu 3d": 20, "the rest": 49}, "states_at_the_fermi_level_per_eV_per_atom_of_its_element": {"Zr 4d": 1.16, "Cu 3d": 0.15}}, "ground_state": {"method": "r²SCAN", "program": "our DFT code", "energy_above_hull_meV_per_atom": 1, "magnetic_order": "none"}, "notes_on_the_results": {"notes": ["Within 1.5 eV of the Fermi level the density of states, per eV and atom and averaged over about 0.1 eV, is highest (1.16) at +1.45 eV. Within 1.5 eV of the Fermi level it is lowest (0.14) at +0.50 eV.", "The rest of the states lies in shells that aren't named, such as most elements' outer s, or in no orbital, as between the atoms. At the Fermi level it is so large that the named shells are a poor description. Most metals' empty p shells aren't projected on, so their neighbours' counts and shares take in part of that weight."]}, "run_times": {"this_property": ["Our DFT code, r²SCAN single point with density of states (6 atoms, 9×9×9 k-mesh, 17×17×17 k-mesh for the density of states): 16 s on 4 vCPUs (AMD EPYC)."]}}